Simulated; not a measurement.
{"formula": "C14H12CuN8S2", "space_group": "C2/c", "property": "relaxed structure and formation energy", "method": {"name": "r²SCAN+rVV10", "program": "dft", "known_error": "On molecular and organic crystals with hydrogen in our tests, none with a Hubbard U, it put 14 formation energies 0.1 eV per atom below their measured enthalpies, and made volumes 5% too small, on average. Its competing phases and elements may have used any of our builds. Put on one zero, their energies agreed within 0.13 meV per atom in nine of ten, but about one magnetic run in fifty ended in another state."}, "notes": ["The hull is built from a list of measured and predicted phases of these elements, in the same method. Most of those were relaxed by a learned potential and then loosely by DFT, which in a few left the potential's cell as it was.", "In our tests the cohesive energies of 22 transition metals missed by 0.4 eV per atom on average, and a compound carries its elements' errors in proportion.", "The formation energy leaves out zero-point energy, which matters with so much hydrogen.", "An organic compound can lie far above the hull and still keep, since its bonds change only over high barriers.", "The groups are judged by their atoms' distances, and leave out bonds to metals.", "A label such as C1 counts that element's sites, in the structure's order.", "The formation energy is relative to fcc Cu, graphite, N₂ molecules, H₂ molecules and orthorhombic S₈.", "Our list of phases has no other structure of this formula, so none was compared.", "Without a U, the gap in r²SCAN+rVV10 of a compound with moments on an open d shell can be several times too narrow.", "r²SCAN+rVV10 can choose the wrong magnetic order, or give one to a crystal that really has none."], "caution": "Some of these results are doubtful; see the notes after them.", "structure": {"cell": {"a": 22.7, "b": 9.165, "c": 7.733, "beta": 102.2}, "sites": [["Cu", "4c", 0.25, 0.25, 0], ["C", "8f", 0.0233, 0.1373, 0.4757], ["C", "8f", 0.031, 0.1249, 0.9689], ["C", "8f", 0.0501, 0.285, 0.4581], ["C", "8f", 0.0541, 0.0117, 0.4442], ["C", "8f", 0.1423, 0.436, 0.8372], ["C", "8f", 0.1441, 0.2408, 0.691], ["C", "8f", 0.2142, 0.0603, 0.3616], ["N", "8f", 0.094, 0.4452, 0.7083], ["N", "8f", 0.0961, 0.3197, 0.6165], ["N", "8f", 0.1743, 0.3116, 0.8322], ["N", "8f", 0.2362, 0.0488, 0.9243], ["H", "8f", 0.0166, 0.3716, 0.4459], ["H", "8f", 0.0551, 0.2227, 0.9452], ["H", "8f", 0.0716, 0.2889, 0.3443], ["H", "8f", 0.0959, 0.0211, 0.3977], ["H", "8f", 0.1559, 0.4807, 0.4356], ["H", "8f", 0.1562, 0.137, 0.6434], ["S", "8f", 0.1841, 0.2104, 0.275]], "relaxed_in": "r²SCAN+rVV10", "before_relaxation": {"source": "a measured one from the Crystallography Open Database", "space_group": "C2/c", "cell": {"a": 23.005, "b": 9.221, "c": 7.922, "beta": 103.2}, "sites": [["Cu", "4c", 0.25, 0.25, 0], ["C", "8f", 0.0241, 0.1356, 0.4779], ["C", "8f", 0.0297, 0.125, 0.9716], ["C", "8f", 0.0516, 0.2817, 0.4606], ["C", "8f", 0.0535, 0.0093, 0.4494], ["C", "8f", 0.1404, 0.4295, 0.8401], ["C", "8f", 0.1458, 0.2448, 0.6913], ["C", "8f", 0.2148, 0.0601, 0.3604], ["N", "8f", 0.0924, 0.4386, 0.7131], ["N", "8f", 0.0971, 0.3177, 0.6187], ["N", "8f", 0.1745, 0.312, 0.834], ["N", "8f", 0.2346, 0.048, 0.9214], ["H", "8f", 0.02, 0.3568, 0.4401], ["H", "8f", 0.0502, 0.2106, 0.9523], ["H", "8f", 0.0702, 0.2808, 0.3596], ["H", "8f", 0.0903, 0.0155, 0.4143], ["H", "8f", 0.1503, 0.4996, 0.4291], ["H", "8f", 0.1584, 0.1571, 0.6478], ["S", "8f", 0.1855, 0.2116, 0.2739]]}}, "values": {"formation_energy_eV_per_atom": 0.048, "energy_above_hull_meV_per_atom": 243, "cohesive_energy_eV_per_atom": 4.94, "band_gap_eV": 1.34, "gap_is_direct": true, "least_direct_gap_eV": 1.34, "density_g_per_cm3": 1.77, "volume_Å3_per_atom": 10.62, "magnetic_order": "antiferromagnetic", "kind_of_order_is_decided_in_this_method": false, "net_moment_μB_per_formula_unit": 0.0, "covalent_groups_of_non_metals_per_formula_unit": {"C12H12N6": 1, "CNS": 2}, "dimensions_of_bonding": 1, "is_polar": false, "nearest_neighbours_Å": {"C–H": 1.08, "C–N": 1.18, "C–C": 1.39, "C–S": 1.62, "Cu–N": 1.94}, "neighbours": {"Cu": "4 N (2 at 1.94 and 2 at 2.00 Å) [CuN₄ square]", "C1": "3 C (2 at 1.39 and 1 at 1.50 Å)", "C2 and C4": "1 H at 1.09 Å and 2 C at 1.39 Å (C–C–C 120°)", "C3": "2 H at 1.09 Å (109° apart), 1 N at 1.47 Å and 1 C at 1.50 Å (N–C–C 110°)", "C5 and C6": "1 H at 1.08 Å and 2 N at 1.32 to 1.36 Å (N–C–N 109 to 113°)", "C7": "1 N at 1.18 Å and 1 S at 1.62 Å (N–C–S 180°)", "N1": "1 C at 1.32 Å and 1 N at 1.36 Å (C–N–N 103°)", "N2": "2 C at 1.33 and 1.47 Å and 1 N at 1.36 Å", "N3": "2 C at 1.33 and 1.36 Å (104° apart) and 1 Cu at 2.00 Å", "N4": "1 C at 1.18 Å and 1 Cu at 1.94 Å (C–N–Cu 164°)", "H1, H2, H3, H4, H5 and H6": "1 C at 1.08 to 1.09 Å", "S": "1 C at 1.62 Å"}, "lowest_mixture_of_other_formulas": [{"formula": "C3H6N6", "space_group": "P2_1/c", "share_of_atoms": 0.451, "formation_energy_eV_per_atom": -0.23}, {"formula": "C", "share_of_atoms": 0.288}, {"formula": "(NH4)2S", "space_group": "Fm-3m", "share_of_atoms": 0.173, "formation_energy_eV_per_atom": -0.377, "structure_is_from": "OQMD"}, {"formula": "CuS", "space_group": "R-3m", "share_of_atoms": 0.054, "formation_energy_eV_per_atom": -0.291, "structure_is_from": "our own calculations"}, {"formula": "(NH4)2S5", "space_group": "P2_1/c", "share_of_atoms": 0.034, "formation_energy_eV_per_atom": -0.3, "structure_is_from": "the Materials Project"}], "energy_above_that_mixture_meV_per_atom": 243}, "measured": ["Measured at 193 K: a = 23.005 Å, b = 9.221 Å, c = 7.922 Å and β = 103.20° (Acta Crystallographica C, 2005; COD 2014999). The relaxed volume is 3.9% smaller. In the measured cell, the relaxed fractional coordinates put every atom but H within 0.09 Å of its measured place, and every H within 0.22 Å. A measured place of H is often rough, above all where it was found with X-rays, which hardly see H and put it too near the atom that it is bonded to."], "notes_on_the_results": {"notes": ["DFT reaches this structure both by itself and after a learned potential has taken the relaxation's first steps. No distortion of lower symmetry was looked for, except any that an order of spins or orbitals brings, so the crystal may be unstable against one.", "The lowest orders that were compared lie within 1 meV per magnetic atom of each other, so in this method the crystal would order only below about 10 K, if at all, unless other pairs of spins couple more strongly.", "The strongest bonds, judged by their lengths, form chains, and the shortest contact between those is H–H at 2.58 Å. Between atoms other than H it is Cu–S at 2.87 Å.", "The CuS in the mixture lies 8 meV per atom below a measured form, which is in space group P6_3/mmc (COD 9009723).", "The magnetic order is undecided, since the lowest states are too close to rank with confidence.", "The band gap is direct, at the zone-boundary point k = (0.5, 0.5, −0.5). The conduction bands are as low at the zone-boundary point k = (0.5, 0.5, 0), to within 0.01 eV. Here k is in the reciprocal axes of the conventional cell."]}, "run_times": {"relaxation_and_ground_state": ["The learned potential PET-MAD, first guess at the structure, which DFT may not use (74 atoms): 51 s on 4 vCPUs (AMD EPYC).", "r²SCAN+rVV10 single point, 13 runs: from 7 s (74 atoms, 9 k-points, light settings) to 34 s (148 atoms, 8 k-points, spin-polarised, light settings) on 16 vCPUs, summing to 3.8 min.", "r²SCAN+rVV10 relaxation, 4 runs (74 atoms, spin-polarised): from 36 s to 72 s (both of those: 60 k-points, 2 steps) on 16 vCPUs (AMD EPYC), summing to 3.6 min.", "r²SCAN+rVV10 single point with band energies, 2 runs (74 atoms, 60 k-points, spin-polarised): 87 s (bands at 78 k-points) and 2.2 min (bands at 98 k-points) on 16 vCPUs (AMD EPYC).", "Together these used 3.0 vCPU-hours."]}}